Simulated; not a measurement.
{"formula": "ZnBe2Se3", "space_group": "Cc", "property": "electronic permittivity and Born charges", "method": {"name": "HSE06 perturbation theory, with the ions held, on the structure from r²SCAN", "program": "dft", "known_error": "In our tests of HSE06 on 19 crystals without moments, the electronic permittivity was typically 2% from the measured one, and at worst 35% too low."}, "notes": ["Those differ slightly, which adds to the error of any difference between the runs, and can by itself fail a check.", "The structure's stability wasn't tested in HSE06.", "The remaining notes are on the crystal's structure and ground state.", "The gap in r²SCAN is typically 20 to 30% too narrow, by our tests."], "caution": "Some of these results are doubtful; see the notes after them.", "values": {"electronic_permittivity": null, "refractive_index": null, "principal_refractive_indices": null, "birefringence": null, "reflectance_below_the_gap": null, "electronic_polarisability_Å3_per_formula_unit": null, "electronic_permittivity_tensor": null, "born_charges_e": null}, "structure": {"cell": {"a": 6.517, "b": 11.322, "c": 6.505, "beta": 109.1}, "sites": [["Zn", "4a", 0, 0.0863, 0], ["Be", "4a", 0.0002, 0.4167, 0.9986], ["Be", "4a", 0.498, 0.2457, 0.998], ["Se", "4a", 0.3606, 0.4049, 0.1066], ["Se", "4a", 0.3651, 0.2379, 0.6299], ["Se", "4a", 0.3952, 0.0817, 0.1318]], "relaxed_in": "r²SCAN", "starting_structure": "a calculated one from the Alexandria database"}, "ground_state": {"method": "r²SCAN", "program": "dft", "energy_above_hull_meV_per_atom": 14, "magnetic_order": "none"}, "notes_on_the_results": {"notes": ["The numbers that follow are only as calculated, and are too unsure to count as results. The response to a field didn't converge with the k-points of our usual mesh, nor with those of a finer one.", "Electronic permittivity ε∞, with the ions held: 5.68 along b, and from 5.63 to 5.70 in the plane of a and c, with a mean of 5.67. Well below the gap and above the vibrations, the mean gives a refractive index of 2.381, and the birefringence is 0.015.", "Born charges in e, as means over directions: Zn +1.97, Be1 +1.67, Be2 +1.68, Se1 −1.81, Se2 −1.76, Se3 −1.75."]}, "run_times": {"this_property": ["HSE06 single point (12 atoms, 18 k-points): 20 s on 16 vCPUs (AMD EPYC).", "HSE06 DFPT permittivity and Born charges with their ground state, 2 runs (12 atoms): 7.2 min (18 k-points) and 12 min (36 k-points) on 16 vCPUs (AMD EPYC).", "r²SCAN DFPT permittivity and Born charges with their ground state, 2 runs (12 atoms): 30 s (18 k-points) and 59 s (36 k-points) on 16 vCPUs (AMD EPYC).", "r²SCAN DFPT permittivity and Born charges with their ground state (12 atoms, 36 k-points, further k-points of its own for the field's response): 40 s on 16 vCPUs (AMD EPYC).", "Together these used 5.8 vCPU-hours."]}}